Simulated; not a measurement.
{"formula": "KLaTe2", "space_group": "R-3m", "property": "spin–orbit splittings at the band edges", "method": {"name": "r²SCAN with spin–orbit coupling", "program": "dft", "known_error": "In our tests on 11 semiconductors with no atom heavier than tellurium, r²SCAN's split-off energies were typically 5% under the measured ones (in Carrier and Wei, arXiv:cond-mat/0403409), while its gaps are usually too narrow, and its spin splittings have had only one test against measurement (Sakano et al., arXiv:1205.3005)."}, "notes": ["The bands, and so the gap, were made self-consistent with spin–orbit coupling, with no atom moved.", "The crystal has an inversion, which with time reversal keeps every level twofold, so no band's spins are split.", "Coordinates of k are in the reciprocal axes of the conventional cell.", "The remaining notes are on the crystal's structure and ground state.", "The gap in r²SCAN+rVV10 is typically 20 to 30% too narrow, by our tests.", "With spin–orbit coupling a gap in r²SCAN+rVV10 is usually too narrow, so it needn't be nearer the real one than the gap without."], "values": {"r²SCAN_gap_without_the_coupling_eV": 1.96, "r²SCAN_gap_with_the_coupling_eV": 1.7, "valence_top_at": "Γ", "conduction_bottom_at": "zone-boundary point k = (0, 0.5, 1)", "valence_split_off_energy_eV": 0.79, "valence_spin_splitting_meV": 0, "valence_spin_splitting_coefficient_α_eV_Å": 0, "conduction_spin_splitting_meV": 0, "conduction_spin_splitting_coefficient_α_eV_Å": 0}, "structure": {"cell": {"a": 4.686, "c": 24.219}, "sites": [["K", "3a", 0, 0, 0], ["La", "3b", 0, 0, 0.5], ["Te", "6c", 0, 0, 0.2402]], "relaxed_in": "r²SCAN+rVV10", "starting_structure": "a measured one from the Crystallography Open Database"}, "ground_state": {"method": "r²SCAN+rVV10", "program": "dft", "energy_above_hull_meV_per_atom": 0, "magnetic_order": "none"}, "notes_on_the_results": {"notes": ["Without the coupling, the valence edge at Γ has three levels within 206 meV. With it, the second pair of levels there lies 143 meV lower than the first, and the third 882 meV lower. That fits one threefold level which the crystal field has split, with a split-off energy of 792 meV, though the levels' orbitals weren't examined.", "Without the coupling, the conduction edge isn't a threefold level that lies clear of the other bands, so it gets no split-off energy."]}, "run_times": {"this_property": ["r²SCAN single point, 2 runs (4 atoms): 5 s (64 k-points) and 7 s (256 k-points) on 4 vCPUs (AMD EPYC).", "r²SCAN single point with band energies, 2 runs (4 atoms, 64 k-points): 5 s (bands at 13 k-points) and 7 s (bands at 48 k-points) on 4 vCPUs (AMD EPYC).", "r²SCAN+SOC single point with band energies (4 atoms, 64 k-points, with a search for the band edges over many further k-points): 6 s on 16 vCPUs (Intel Xeon).", "Together these used 3.2 vCPU-minutes."]}}